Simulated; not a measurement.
{"formula": "Ca4LaO(BO3)3", "space_group": "Cm", "property": "relaxed structure and ground state", "method": {"name": "HSEsol", "program": "dft", "in_general": "The crystal is relaxed with density functional theory in a plane-wave PAW code, using HSEsol, a hybrid of PBEsol with a quarter of exact exchange at short range, with spin. DFT starts from a learned potential's guess (PET-MAD or PET-OMat) where that lies near the starting structure, and from the starting structure too where the guess goes far. A few collinear magnetic orders are tried wherever a moment survives, and the relaxation keeps the starting symmetry unless such an order lowers it. All this is at 0 K, for perfectly ordered crystals, without zero-point energy, spin–orbit coupling, a Hubbard U or long-range dispersion forces. Here r²SCAN relaxes each crystal first and searches its magnetic orders. HSEsol then relaxes it again on a coarser k-mesh, and its energy is corrected to the usual mesh by the change that r²SCAN shows between the two. In HSE06, where we tested it, that leaves an error of about 2 meV per atom in an insulator, and up to 20 in a metal. Where both functionals give a crystal no moments and a gap of over 0.15 eV, and r²SCAN shows that the coarser mesh displaces its structure, that is corrected in the same way.", "caveats": ["HSEsol keeps HSE06's screening length, which HSE06's authors chose partly by its agreement with 13 solids' measured band gaps, and this crystal may have been among them."]}, "values": {"volume_Å3_per_atom": 12.62, "density_g_per_cm3": 3.59, "formation_energy_eV_per_atom": -3.146, "band_gap_eV": 5.99, "least_direct_gap_eV": 5.99, "magnetic_order": "none"}, "structure": {"cell": {"a": 8.089, "b": 15.91, "c": 3.601, "beta": 101.43}, "sites": [["Ca", "4b", 0, 0.1142, 0], ["Ca", "4b", 0.1288, 0.3186, 0.339], ["La", "2a", 0.3534, 0, 0.6663], ["B", "2a", 0.7408, 0, 0.3764], ["B", "4b", 0.3127, 0.1957, 0.7578], ["O", "2a", 0.174, 0, 0.0831], ["O", "2a", 0.5675, 0, 0.2795], ["O", "4b", 0.1597, 0.1686, 0.5583], ["O", "4b", 0.3216, 0.2709, 0.9451], ["O", "4b", 0.3259, 0.425, 0.4245], ["O", "4b", 0.4555, 0.1481, 0.7643]], "relaxed_in": "HSEsol", "starting_structure": "a measured one from the Crystallography Open Database", "before_relaxation": {"space_group": "Cm", "cell": {"a": 8.183, "b": 16.11, "c": 3.623, "beta": 101.36}, "sites": [["Ca", "4b", 0, 0.1138, 0], ["Ca", "4b", 0.124, 0.32, 0.3307], ["La", "2a", 0.3505, 0, 0.6651], ["B", "2a", 0.7419, 0, 0.3761], ["B", "4b", 0.3127, 0.1954, 0.7531], ["O", "2a", 0.1752, 0, 0.0811], ["O", "2a", 0.5707, 0, 0.2791], ["O", "4b", 0.1591, 0.1699, 0.5582], ["O", "4b", 0.3238, 0.2703, 0.9421], ["O", "4b", 0.3274, 0.4256, 0.4252], ["O", "4b", 0.454, 0.1478, 0.7587]]}}, "measured": ["Measured at an unlisted temperature: a = 8.183 Å, b = 16.110 Å, c = 3.623 Å and β = 101.36° (Zhurnal Neorganicheskoi Khimii 48, 5, 2003; COD 1510887). The relaxed volume is 3.0% smaller. In the measured cell, the relaxed fractional coordinates put every atom within 0.05 Å of its measured place."], "notes_on_the_results": {"notes": ["Relaxed Ca₄LaO(BO₃)₃: space group Cm, 18 atoms in the primitive cell, 12.62 Å³ per atom, 3.59 g/cm³", "Neighbours: Ca1 has 6 O at 2.28 to 2.40 Å [CaO₆ octahedron, angles 80 to 100°]. Ca2 has 8 O (6 at 2.30 to 2.53 and 2 at 2.93 to 2.97 Å). La has 6 O at 2.28 to 2.52 Å [LaO₆ octahedron, uneven bonds, angles 74 to 105°; 2 more O at 3.09 Å]. B1 and B2 have 3 O at 1.37 to 1.38 Å. O1 has 2 Ca at 2.28 Å and 2 La at 2.28 and 2.30 Å. O2 has 1 B at 1.38 Å, 2 La at 2.43 and 2.52 Å and 2 Ca at 2.93 Å. O3 and O5 have 1 B at 1.37 Å and 3 Ca at 2.30 to 2.51 Å. O4 has 1 B at 1.37 Å and 4 Ca (3 at 2.31 to 2.53 and 1 at 2.97 Å). O6 has 1 B at 1.38 Å, 2 Ca at 2.32 and 2.33 Å and 1 La at 2.50 Å. The shortest Ca–B distance is 2.72 Å, Ca–Ca 3.56 Å, La–La 3.60 Å and Ca–La 3.78 Å.", "Formation energy: −3.146 eV per atom, from fcc Ca (space group Fm-3m), double hcp La (space group P6_3/mmc), α-rhombohedral B (space group R-3m) and O₂ molecules.", "Magnetism: no moments.", "r²SCAN had relaxed the crystal to 12.92 Å³ per atom.", "Band gap (HSEsol): 5.99 eV, direct, at Γ. On this structure r²SCAN's gap is 5.03 eV, and direct."]}, "run_times": {"this_calculation": ["r²SCAN single point, 2 runs (18 atoms): 15 s (15 k-points) and 32 s (48 k-points, spin-polarised) on 4 vCPUs (Intel Xeon).", "r²SCAN single point, 2 runs (18 atoms, 192 k-points): 9 to 10 s each on 16 vCPUs (AMD EPYC).", "r²SCAN relaxation (18 atoms, 48 k-points, 6 steps): 7 s on 16 vCPUs (AMD EPYC).", "HSEsol relaxation (18 atoms, 15 k-points, 7 steps): 4.2 min on 16 vCPUs (Intel Xeon).", "r²SCAN single point with band energies (18 atoms, 48 k-points, bands at 94 k-points): 23 s on 16 vCPUs (AMD EPYC).", "r²SCAN single point with band energies (18 atoms, 48 k-points, bands at 20 k-points): 29 s on 4 vCPUs (Intel Xeon).", "HSEsol single point with band energies (18 atoms, 24 k-points, bands at 1 k-point): 49 s on 16 vCPUs (Intel Xeon).", "Together these used 98 vCPU-minutes."]}}